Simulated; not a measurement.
{"formula": "NaCe5Te8", "space_group": "I-4", "property": "band gap", "method": {"name": "HSE06, without phonons or spin–orbit coupling", "program": "dft", "known_error": "We have no test on such magnets, and in our tests on 44 magnetic insulators of 3d metals HSE06 missed the measured gap by 0.7 eV on average."}, "notes": ["Spin–orbit coupling, which is left out, splits a partly filled f shell, and may change this gap markedly.", "The remaining notes are on the crystal's structure and ground state.", "r²SCAN leaves the 4f electron of trivalent Ce at the Fermi level, which can make an insulator a metal. A partly filled 4f shell has several states in r²SCAN, and a calculation can end in one that is up to 0.1 eV per atom above the lowest.", "r²SCAN+rVV10 can choose the wrong magnetic order, or give one to a crystal that really has none."], "caution": "The crystal's structure or ground state is in some doubt; see the notes after the results.", "values": {"band_gap_eV": 1.7, "gap_type": "direct", "valence_top_at": "Γ", "conduction_bottom_at": "Γ", "least_direct_gap_eV": 1.7, "band_gap_with_spin_orbit_eV": null}, "structure": {"cell": {"a": 9.565, "c": 9.639}, "sites": [["Na", "2a", 0, 0, 0], ["Ce", "2c", 0, 0.5, 0.25], ["Ce", "8g", 0.1265, 0.2531, 0.6292], ["Te", "8g", 0.0742, 0.3235, 0.9524], ["Te", "8g", 0.0752, 0.1789, 0.3095]], "relaxed_in": "r²SCAN+rVV10", "starting_structure": "a calculated one, made by putting other elements into a structure from the Materials Project or the Crystallography Open Database and relaxing it with the learned potential PET-OMat"}, "ground_state": {"method": "r²SCAN+rVV10", "program": "dft", "energy_above_hull_meV_per_atom": 0, "band_gap_eV": 0.9, "band_gap_with_spin_orbit_eV": 0.85, "magnetic_order": "ferrimagnetic", "kind_of_order_is_decided_in_this_method": false}, "notes_on_the_results": {"notes": ["Both edges belong to the minority spin.", "HSE06 with spin–orbit coupling isn't set up here for magnets. The change that the coupling makes in r²SCAN+rVV10 would leave a gap of 1.65 eV, but what it does to this partly filled shell there needn't hold in HSE06.", "The remaining notes are on the crystal's structure and ground state.", "The magnetic order is undecided, since the lowest states are too close to rank with confidence.", "The magnetic order is in doubt, since the runs that ranked the orders may have filled the orbitals differently."]}, "run_times": {"this_property": ["HSE06 single point with band energies, with its SCF unconverged, 2 runs (14 atoms, 3×3×3 k-mesh, bands at 9 k-points, spin-polarised): 2.5 to 3.8 min each on 32 vCPUs (Intel Xeon).", "PBEsol+U single point, with its SCF unconverged (14 atoms, 2×2×2 k-mesh, spin-polarised): 16 min on 4 vCPUs (Intel Xeon).", "PBEsol+U single point, with its SCF unconverged (14 atoms, 2×2×2 k-mesh, spin-polarised): 6.2 min on 16 vCPUs (Intel Xeon).", "PBEsol+U single point (14 atoms, 2×2×2 k-mesh, spin-polarised): 8.6 min on 16 vCPUs (Intel Xeon).", "PBEsol+U single point (14 atoms, 2×2×2 k-mesh, spin-polarised): 62 s on 4 vCPUs (Intel Xeon).", "PBEsol+U search for the lowest filling of the orbitals (14 atoms, 2×2×2 k-mesh, spin-polarised, light settings): 3.4 min on 4 vCPUs (Intel Xeon).", "HSE06 single point with band energies (14 atoms, 3×3×3 k-mesh, bands at 9 k-points, spin-polarised): 30 min on 32 vCPUs (Intel Xeon).", "Together these used 25 vCPU-hours."]}}